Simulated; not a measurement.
{"material": "amorphous Si₃₂Se₆₈", "family": "selector and phase-change alloys", "design": {"base": "Se", "second": "Si", "second_percent": 32, "third": null, "third_percent": 0, "fourth": null, "fourth_percent": 0}, "nominal_atomic_percent": {"Se": 68.0, "Si": 32.0}, "method": "One cell of this glass, which learned potentials quenched from the melt and DFT then relaxed. One cell's values scatter about the glass's. The melts were cooled under a load, which was chosen to bring six trial glasses near their measured densities. So fast a quench leaves more disorder than a real glass has, and the composition may really crystallise or unmix. VASP then calculated the cells in r²SCAN+rVV10 at one k-point, without spin. A cell counts as relaxed if no force is over 0.15 eV/Å. A learned potential proposes how the ions follow a strain or a field, and directions in which it slides are pinned. That can leave one cell's modulus a fifth too high. The moduli are Voigt's averages, an upper bound. Neighbours are counted within 0.4 Å of the sum of their covalent radii but not across four-membered rings, and their means are over the atoms. The mean bond length averages each kind of bond's median. The formation energy is from the elements' crystals and molecules, whose runs had their own cutoff and k-meshes, with no correction. The electrons' responses are plain r²SCAN's. The spectrum is of independent electrons on a finer mesh, with the empty bands raised by HSE06's shift. Tauc's line is fitted where α is 100,000 to 400,000 per cm. The index is at 1550 nm, from that spectrum alone. The index leaves out the defects' absorption, below the Tauc gap or under 0.25 eV in r²SCAN. A nearly gapless cell's index can be a fifth from the others'.", "check_against_measurements": {"summary": "Against measurements on chalcogenide films and glasses, this method's mean error, and its root-mean-square error in a change, were: density 3% low and 4% (32 cases, and 1 with no value); Young's modulus 14% low and 20% (32 cases); index 7% high and 11% (18 cases); dielectric constant κ 4% high and 24% (8 cases, and 2 with no value); Tauc gap 22% low and 29% (27 cases). Over amorphous materials of all sorts, they were 1% high and 2% for 50 bond lengths, and 1% high and 13% for 53 coordination numbers. Between like materials the Tauc gap did no better than predicting no change. There were too few cases to judge dielectric constant κ. No formation energy or thermal conductivity was compared.", "properties": {"density": {"bar": "met", "least_change_taken_as_resolved": "10%"}, "Young's modulus": {"bar": "missed, with an error in a change of 20%, against a bar of 13% and 44% for predicting no change", "least_change_taken_as_resolved": "22%"}, "refractive index": {"bar": "missed, with an error in a change of 11%, against a bar of 3.5% and 22% for predicting no change", "least_change_taken_as_resolved": "13%"}, "mean bond length": {"bar": "missed, with an error in a change of 2.7% among films, against a bar of 2% and 22% for predicting no change", "least_change_taken_as_resolved": "4%"}, "mean coordination number": {"bar": "missed, with an error in a change of 13% (15% among films), against a bar of 10% and 69% for predicting no change", "least_change_taken_as_resolved": "17%"}}, "failed": {"Tauc gap, between like materials": "an error in a change of 29%, against a bar of 9% and 24% for predicting no change"}}, "atoms_in_the_cell": {"Se": 68, "Si": 32}, "density_g_per_cm3": 3.198, "youngs_modulus_gpa": 9.182, "mean_coordination": 2.64, "mean_bond_length_angstrom": 2.292, "formation_energy_ev_per_atom": -0.396, "static_dielectric_constant": 5.112, "refractive_index": 2.028, "tauc_gap_ev": 2.875, "bulk_modulus_gpa": 7.894, "shear_modulus_gpa": 3.515, "electronic_dielectric_constant": 4.15, "hse06_gap_between_levels_at_gamma_ev": 2.694, "failures": [], "structure_from_the_learned_potential": {"cubic_cell_side_angstrom": 14.739, "positions_angstrom": {"Se": [[14.516, 6.6, 0.532], [14.065, 14.472, 10.606], [12.037, 10.147, 6.854], [11.546, 0.219, 12.619], [12.461, 6.307, 7.377], [14.101, 10.179, 1.939], [5.411, 5.073, 7.502], [4.405, 9.933, 11.556], [12.323, 5.252, 11.025], [10.861, 4.077, 4.982], [7.337, 3.987, 4.945], [9.357, 6.958, 3.192], [5.849, 6.899, 3.563], [3.084, 7.488, 9.285], [4.724, 1.277, 12.244], [14.2, 8.065, 10.136], [5.285, 12.947, 9.962], [2.669, 14.396, 5.56], [8.614, 1.046, 3.478], [14.45, 3.64, 5.729], [0.879, 14.577, 2.242], [3.519, 7.506, 14.313], [4.74, 14.483, 2.759], [1.688, 2.488, 14.371], [9.895, 12.749, 5.002], [2.794, 6.146, 5.746], [0.754, 12.033, 8.578], [7.504, 10.215, 3.988], [2.556, 0.645, 9.13], [14.342, 1.737, 13.53], [8.062, 13.962, 12.236], [7.879, 13.142, 1.142], [2.111, 12.992, 12.114], [11.358, 8.251, 14.413], [11.48, 14.334, 1.539], [3.679, 11.073, 3.951], [2.511, 2.781, 3.209], [1.318, 9.211, 6.471], [7.38, 8.611, 0.524], [2.248, 8.223, 2.829], [3.623, 11.3, 0.222], [9.385, 2.5, 11.205], [13.961, 7.051, 4.144], [7.599, 3.879, 11.88], [13.071, 3.424, 14.5], [9.126, 1.231, 6.882], [10.337, 8.171, 9.807], [5.185, 9.126, 6.958], [5.22, 12.649, 13.827], [12.348, 11.088, 10.538], [0.956, 9.463, 12.991], [0.729, 4.528, 9.123], [1.259, 5.528, 12.358], [6.887, 7.137, 9.914], [8.913, 10.644, 12.953], [8.38, 7.367, 6.494], [8.993, 4.352, 8.41], [13.59, 3.012, 2.041], [12.101, 13.782, 7.83], [6.024, 1.749, 9.024], [8.848, 1.948, 0.105], [12.859, 11.818, 13.931], [12.233, 2.646, 8.213], [12.334, 0.725, 4.763], [10.33, 10.752, 1.816], [9.208, 11.437, 8.46], [4.248, 4.609, 11.086], [6.054, 12.639, 5.99]], "Si": [[7.501, 8.25, 2.778], [1.378, 13.661, 10.06], [0.928, 2.061, 1.726], [9.285, 0.176, 1.506], [9.453, 9.49, 0.122], [9.394, 0.968, 12.866], [4.235, 12.186, 11.816], [7.76, 6.206, 4.645], [14.514, 5.884, 10.708], [3.208, 9.6, 13.454], [1.318, 7.622, 4.83], [12.211, 10.149, 0.665], [4.579, 0.381, 10.146], [10.093, 0.29, 5.03], [2.701, 0.51, 3.448], [9.125, 3.463, 6.297], [4.34, 13.168, 4.595], [5.525, 10.541, 5.158], [10.83, 12.104, 6.974], [3.166, 8.011, 7.046], [5.757, 2.884, 10.979], [1.297, 7.352, 13.744], [11.216, 13.355, 14.229], [8.956, 12.697, 13.905], [13.666, 4.383, 7.762], [13.422, 12.696, 9.328], [0.065, 8.036, 2.261], [12.271, 6.991, 9.541], [12.402, 2.673, 5.935], [4.895, 6.092, 9.462], [7.44, 5.986, 8.026], [11.029, 10.153, 8.919]]}}, "structure_relaxed_by_dft": {"cubic_cell_side_angstrom": 14.82, "positions_angstrom": {"Se": [[14.572, 6.581, 0.585], [14.158, 14.556, 10.648], [12.062, 10.223, 6.889], [11.599, 0.23, 12.665], [12.509, 6.397, 7.41], [14.28, 10.228, 1.85], [5.463, 5.098, 7.512], [4.285, 9.982, 11.623], [12.324, 5.295, 11.036], [10.914, 4.116, 4.992], [7.404, 4.059, 4.974], [9.457, 7.007, 3.262], [5.952, 7.079, 3.668], [3.136, 7.517, 9.295], [4.687, 1.294, 12.299], [14.217, 8.125, 10.22], [5.337, 12.992, 10.133], [2.435, 14.02, 5.406], [8.687, 1.083, 3.467], [14.506, 3.761, 5.744], [0.79, 14.55, 2.039], [3.436, 7.517, 14.349], [4.648, 14.429, 2.74], [1.737, 2.522, 14.504], [9.98, 12.887, 5.037], [2.875, 6.268, 5.746], [0.767, 12.019, 8.725], [7.78, 10.282, 4.227], [2.614, 0.546, 9.121], [14.49, 1.778, 13.593], [8.089, 14.045, 12.326], [7.959, 13.238, 1.145], [2.099, 13.122, 12.201], [11.436, 8.358, 14.575], [11.566, 14.461, 1.515], [4.015, 10.898, 3.834], [2.359, 2.554, 3.387], [1.496, 9.373, 6.468], [7.476, 8.848, 0.692], [2.274, 8.264, 2.778], [3.395, 11.366, 0.171], [9.387, 2.507, 11.243], [14.087, 7.235, 4.242], [7.59, 3.864, 11.914], [13.146, 3.404, 14.55], [9.182, 1.266, 6.887], [10.368, 8.267, 9.831], [5.324, 9.204, 7.079], [5.167, 12.601, 13.989], [12.383, 11.173, 10.607], [0.84, 9.46, 13.054], [0.683, 4.601, 9.166], [1.165, 5.536, 12.421], [6.929, 7.094, 9.989], [8.986, 10.718, 13.072], [8.497, 7.369, 6.597], [9.034, 4.324, 8.459], [13.65, 3.006, 2.026], [12.29, 13.847, 7.816], [6.042, 1.704, 9.085], [8.918, 1.953, 0.076], [12.977, 11.95, 14.021], [12.305, 2.708, 8.225], [12.409, 0.776, 4.798], [10.482, 10.931, 1.842], [9.284, 11.595, 8.495], [4.211, 4.596, 11.071], [6.007, 12.746, 6.039]], "Si": [[7.661, 8.389, 2.921], [1.39, 13.72, 10.123], [0.882, 2.0, 1.728], [9.363, 0.2, 1.495], [9.558, 9.642, 0.197], [9.442, 0.97, 12.909], [4.202, 12.242, 11.946], [7.848, 6.279, 4.72], [14.525, 5.932, 10.761], [3.088, 9.624, 13.515], [1.414, 7.769, 4.838], [12.338, 10.277, 0.671], [4.599, 0.343, 10.223], [10.169, 0.345, 5.032], [2.552, 0.271, 3.396], [9.189, 3.498, 6.322], [4.319, 13.053, 4.536], [5.734, 10.58, 5.265], [10.924, 12.22, 7.003], [3.297, 8.108, 7.072], [5.736, 2.88, 11.018], [1.206, 7.353, 13.819], [11.292, 13.458, 14.293], [9.03, 12.794, 13.983], [13.717, 4.471, 7.785], [13.508, 12.755, 9.399], [0.079, 8.07, 2.273], [12.296, 7.063, 9.58], [12.479, 2.741, 5.946], [4.92, 6.096, 9.483], [7.497, 5.977, 8.084], [11.074, 10.258, 8.965]]}}, "run_times": ["melt and quench on a learned NEP in LAMMPS, and an anneal on PET-MAD-S 1.6, 6 runs (100 atoms): 997 to 1,297 s each on 4 vCPUs (AMD EPYC).", "r²SCAN+rVV10 relaxation in VASP, 6 runs (100 atoms): 373 to 9,435 s each on 16 vCPUs (AMD EPYC, Intel Xeon).", "r²SCAN response to a field in VASP, 4 runs (100 atoms): 891 to 1,786 s each on 16 vCPUs (AMD EPYC, Intel Xeon).", "r²SCAN+rVV10 force constants in VASP, 4 runs (100 atoms): 722 to 1,185 s each on 16 vCPUs (AMD EPYC).", "r²SCAN+rVV10 elastic constants in VASP, 5 runs (100 atoms): 639 to 1,347 s each on 16 vCPUs (AMD EPYC, Intel Xeon).", "HSE06 levels in VASP, 4 runs (100 atoms): 128 to 251 s each on 16 vCPUs (AMD EPYC, Intel Xeon).", "r²SCAN optical spectrum in VASP, 4 runs (100 atoms): 441 to 1,116 s each on 16 vCPUs (AMD EPYC, Intel Xeon).", "r²SCAN+rVV10 elastic constants in VASP, with no result: 4,068 s on 16 vCPUs (AMD EPYC)."]}